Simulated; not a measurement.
{"formula": "Mg2HgZnS4", "space_group": "I-42m", "property": "point defect", "of": {"defect": "Mg on Zn's site"}, "method": {"name": "DD-RSH-CAM supercell at one k-point, with the atoms held where r²SCAN left them after a search in PBEsol, and corrected for its size", "program": "VASP 6.6.1, with our DFT code for the band gap and the permittivities, and pydefect 0.10.1 for the correction"}, "notes": ["Charges from +2 to −2 were calculated, in a supercell of 48 atoms whose images lie 10.6 Å apart. There, at one mean-value k-point, away from Γ, VASP relaxed 15 defect structures with PBEsol, and then, with r²SCAN, the best at each charge that the defect held. A relaxation stops, often at its first step in the second functional, once it is predicted to gain under 4 meV more in the first or 8 meV in the second, and that gain is counted. One that runs out of steps may have up to 50 meV left. The size correction (after Kumagai and Oba) uses a static permittivity of 9.2 to 9.3 by axis.", "An electron that might trap itself beside it wasn't sought. This Mg has no valence electron left to give once the defect's charge is 0, so at +2 the further holes are on the host's atoms. Only the nearest neighbours are listed, so longer bonds may be left out.", "The remaining notes are on the crystal's structure and ground state.", "The gap in r²SCAN is typically 20 to 30% too narrow, by our tests."], "values": {"host_band_gap_eV": 3.52, "stable_charges": [2, 0], "further_charges_may_be_stable": true, "transition_levels": [{"charges": "+2/0", "above_valence_band_eV": 0.57, "below_conduction_band_eV": 2.95}]}, "structure": {"cell": {"a": 5.691, "c": 11.155}, "sites": [["Mg", "4d", 0, 0.5, 0.25], ["Hg", "2a", 0, 0, 0], ["Zn", "2b", 0, 0, 0.5], ["S", "8i", 0.2326, 0.2326, 0.374]], "relaxed_in": "r²SCAN", "starting_structure": "a calculated one from the Alexandria database"}, "ground_state": {"method": "r²SCAN", "program": "our DFT code", "energy_above_hull_meV_per_atom": 29, "magnetic_order": "none"}, "notes_on_the_results": {"notes": ["VASP then ran DD-RSH-CAM on two of the defect's structures and on the perfect cell, with the atoms held. Those are the states that were stable in r²SCAN or might become so, and the hybrid hasn't tested any other charge. The valence-band top is the perfect cell's highest level, moved by r²SCAN's step from its k-point to the true top, and the gap of 3.5 eV is DD-RSH-CAM's by our DFT code. These values leave out spin–orbit coupling, which hardly changes the ground state's gap. DD-RSH-CAM's share of exact exchange falls from 100% at short range to 20% at long range, which is the inverse of the crystal's electronic permittivity, and is half way between at 0.4 Å.", "As the Fermi level rises through the gap, the defect's charge goes from +2 to 0. (+2/0) lies 0.57 eV above the valence-band top and 2.95 eV below the conduction-band bottom. It takes more than one electron at once, and there the charge +1 lies at most 0.57 eV higher (which is what a free hole adds to the charge of 0), so the size of any negative U isn't known. No negative state was found to be stable in the gap.", "Counting from the valence-band top, the study from r²SCAN's energies, in HSE06's gap of 2.8 eV, has (+2/0) at 0.09 eV. That puts (+2/0) 2.70 eV below HSE06's conduction-band bottom.", "At a charge of 0, it has 4 S at 2.44 Å, where Zn had 4 S at 2.34 Å. At a charge of +2, it has 4 S at 2.33 to 2.47 Å, where Zn had 4 S at 2.34 Å, and lies 0.4 Å off the site, and 2 S atoms have moved 0.9 Å off their sites, and two S have formed a bond of 2.13 Å."], "on_the_method": {"known_error": "This sort of defect wasn't checked systematically, but donors' levels deeper than 0.1 eV were 0.4 eV from measured ones on average, and anion vacancies' 0.2 eV."}}, "run_times": {"this_property": ["Our DFT code, r²SCAN DFPT permittivity and Born charges with their ground state (8 atoms, 75 k-points, further k-points of its own for the field's response): 35 s on 4 vCPUs (AMD EPYC).", "Our DFT code, RPA@r²SCAN dielectric matrix at one q-point with its ground state (8 atoms, 4 k-points, 754 empty bands, 150 eV screening cutoff): 17 s on 16 vCPUs (AMD EPYC).", "Our DFT code, DD-RSH-CAM single point (8 atoms, 75 k-points): 33 s on 16 vCPUs (AMD EPYC).", "Our DFT code, r²SCAN single point (8 atoms, 75 k-points): 4 s on 4 vCPUs (AMD EPYC).", "Our DFT code, HSE06 single point (8 atoms, 75 k-points): 25 s on 16 vCPUs (AMD EPYC).", "Our DFT code, r²SCAN single point with band energies (8 atoms, 5×5×5 k-mesh, bands at 4 k-points): 6 s on 4 vCPUs (AMD EPYC).", "Our DFT code, r²SCAN DFPT Γ-point phonons, permittivity and Born charges with their ground state (8 atoms, 75 k-points, further k-points of its own for the field's response): 23 s on 16 vCPUs (AMD EPYC).", "pydefect, finite-size charge corrections, 18 runs: 2 to 5 s each on 4 vCPUs, summing to 48 s.", "Its runs, timed or not, include those on the perfect crystal, and the semilocal search for the defect's structures."]}}